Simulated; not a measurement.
{"material": "amorphous Nb₆₀Ti₁₉Hf₁₃Zr₈ oxide", "nominal_atomic_percent": {"Hf": 3.94, "Nb": 18.18, "O": 69.7, "Ti": 5.76, "Zr": 2.42}, "how_its_cells_were_made": "The learned potential PET-MAD-S 1.6 cooled 6 melts of about 99 atoms (starting temperature 3400 to 3800 K) at 75 to 84 K/ps, with its pressure corrected to DFT's, to 45% of their starting temperature, and then to 300 K in a few ps. VASP, in r²SCAN+rVV10 without spin, then relaxed each glass's atoms and volume at 0 K. Springs kept the hot anions from pairing. So fast a quench leaves more disorder than a real glass has, and the composition may really crystallise or unmix.", "cell": "Number 2 of 6. One cell's values scatter about the glass's.", "atoms_in_the_cell": {"Hf": 4, "Nb": 18, "O": 69, "Ti": 5, "Zr": 3}, "structure": {"method": "A learned potential's quench, last relaxed in r²SCAN+rVV10 by our DFT code.", "cubic_cell_side_angstrom": 10.815, "positions_angstrom": {"Hf": [[4.51, 6.92, 9.12], [10.4, 7.51, 6.34], [3.81, 0.75, 9.21], [7.3, 3.25, 4.71]], "Nb": [[2.16, 2.8, 2.66], [7.27, 4.61, 1.76], [6.23, 9.47, 2.92], [10.35, 2.86, 5.46], [9.9, 5.73, 0.36], [8.81, 2.66, 10.19], [4.85, 5.98, 5.64], [1.6, 7.97, 9.15], [4.04, 2.79, 5.82], [10.54, 5.4, 3.57], [1.15, 2.27, 8.28], [6.96, 8.04, 10.75], [0.24, 8.44, 2.96], [5.83, 3.44, 9.17], [1.54, 0.11, 1.13], [5.68, 0.05, 6.22], [8.72, 10.53, 4.63], [4.39, 6.8, 2.03]], "O": [[6.58, 6.81, 5.52], [5.54, 5.29, 1.63], [6.54, 7.54, 2.45], [4.5, 4.83, 9.68], [9.44, 3.85, 3.87], [0.82, 2.34, 4.33], [1.18, 4.4, 2.9], [10.52, 10.73, 0.7], [6.51, 9.76, 1.02], [1.18, 6.6, 7.34], [7.62, 2.7, 8.67], [3.27, 8.65, 8.88], [1.94, 0.4, 8.11], [5.29, 1.56, 10.33], [6.04, 1.87, 5.6], [10.81, 3.59, 7.26], [7.06, 5.06, 3.7], [0.47, 8.89, 7.81], [6.31, 7.83, 9.05], [9.5, 8.44, 1.64], [9.02, 3.82, 0.91], [10.44, 7.2, 10.12], [9.27, 6.7, 4.66], [4.3, 8.72, 2.72], [9.04, 6.51, 7.36], [10.46, 2.04, 9.48], [7.49, 10.49, 6.19], [5.25, 9.57, 4.86], [4.72, 2.49, 7.96], [2.44, 0.8, 2.85], [6.92, 2.84, 2.62], [4.97, 7.54, 0.27], [7.74, 8.83, 4.14], [2.56, 2.34, 9.65], [0.26, 6.64, 2.08], [8.11, 1.24, 0.32], [1.89, 9.89, 5.35], [1.12, 1.97, 1.24], [6.56, 5.0, 8.23], [1.16, 9.07, 10.6], [3.32, 3.39, 1.35], [8.8, 1.65, 4.91], [3.05, 0.0, 0.09], [8.91, 5.75, 2.25], [5.06, 10.57, 7.92], [3.27, 4.77, 6.15], [10.77, 1.21, 6.69], [0.38, 4.9, 5.36], [2.32, 2.63, 6.68], [4.16, 6.4, 3.99], [0.6, 4.76, 0.24], [3.58, 2.99, 4.05], [10.23, 10.06, 3.53], [1.72, 4.25, 8.64], [2.94, 6.04, 1.36], [8.44, 3.91, 6.23], [9.92, 9.45, 5.92], [2.51, 6.41, 9.71], [1.79, 9.29, 2.41], [6.7, 3.49, 0.14], [5.59, 4.17, 5.64], [4.33, 6.93, 7.13], [0.71, 7.45, 4.48], [5.08, 0.34, 2.67], [8.38, 9.1, 10.03], [3.88, 0.8, 5.5], [9.23, 4.67, 9.45], [7.52, 0.19, 3.15], [7.72, 6.33, 0.21]], "Ti": [[8.37, 4.92, 7.81], [1.56, 4.85, 6.91], [0.83, 10.39, 6.69], [9.97, 9.09, 0.06], [7.57, 6.9, 4.03]], "Zr": [[3.38, 10.22, 3.94], [6.33, 1.29, 1.3], [2.57, 4.45, 10.56]]}}, "density": {"method": "The volume that VASP's r²SCAN+rVV10 gave after the learned potential's quench.", "known_error": "It was 4% from the measured density (root mean square) in 45 oxide glasses and dense films.", "g_per_cm3": 5.26}, "thermal_conductivity": {"method": "Calculated by the harmonic theory of Allen and Feldman, in r²SCAN+rVV10 without spin, by our plane-wave PAW DFT code. That relaxed the cell's atoms again at its volume, to 0.003 eV/Å, and found its force constants by perturbation theory, at 500 eV and Γ. They were interpolated to 4×4×4 wavevectors, with the long-ranged forces of the Born charges. A mode's diffusivity sums its couplings to the others by the heat flux, and we gave that sum's delta function a Gaussian's standard deviation of 1.2 meV, which is four spacings of the lower half of the modes. The modes have Bose–Einstein statistics, and the structure is frozen at every temperature. Anharmonicity, the long free paths of sound waves, any electrons' heat and a film's interfaces are left out.", "known_error": "It usually reads low, and it failed its check on films. For about 55 bulk oxide glasses at room temperature, it gave a median 0.8 of the measured value, and 0.65 to 1.1 for eight in ten. About a quarter of those were measured as diffusivities, which we multiplied by our own heat capacities. For 19 oxide and nitride films the median was 0.8 too, but that range was 0.5 to 1.6, and it predicted the changes between one laboratory's films no better than assuming none. In–Zn and In–Ga–Zn oxides read 0.45 to 0.75, and no oxide of Hf or Zr could be checked. Other temperatures are nearly unchecked, and the cold values can be much lower still, as Si₃N₄'s was at 100 K.", "at_300_k_w_per_m_k": 0.849, "along_x_y_and_z_at_300_k_w_per_m_k": [0.88, 0.844, 0.823], "by_temperature_w_per_m_k": {"100 K": 0.394, "150 K": 0.561, "200 K": 0.687, "250 K": 0.78, "300 K": 0.849, "400 K": 0.939, "500 K": 0.99, "600 K": 1.02}}, "dielectric_response": {"method": "Perturbation theory in r²SCAN+rVV10 by our DFT code, on a shifted 2×2×2 mesh, with the ions' part from the harmonic modes at Γ. One soft mode can dominate that part in a cell.", "known_error": "These weren't themselves checked against measurements. In 356 oxide cells both constants were a median 2% above those of a method in VASP, whose static constant erred by about 25% against measured oxides. That one was 1.6 to 1.8 times too high for five of nine films with much La or Zr, and only 0.4 to 0.6 of the four highest measured constants, those of Nb₂O₅, SrTa₂O₆, LaLuO₃ and a bismuth borate.", "electronic_dielectric_constant": 4.94, "static_dielectric_constant": 27.1, "mean_born_charges_e": {"Hf": 5.68, "Nb": 6.14, "O": -2.54, "Ti": 4.83, "Zr": 6.02}}, "run_times": ["r²SCAN+rVV10 relaxation, perturbation theory with a field and Allen–Feldman sums in our DFT code (99 atoms): 549 s on 16 vCPUs (AMD EPYC)."]}